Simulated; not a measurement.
{"formula": "K2CuPu3O12", "space_group": "C2/m", "property": "refractive index and optical absorption", "method": {"name": "r²SCAN by independent particles, moved to HSE06's gap, without excitons, local fields, phonons or spin–orbit coupling", "program": "dft", "known_error": "We have no test on magnets, and in our tests on 54 other crystals with direct gaps over 1.2 eV, it missed the refractive index measured below the gap by 3% on average."}, "notes": ["Spin–orbit coupling, which is left out, splits a partly filled f shell, and may change the gap and this spectrum markedly.", "The onsets share the error of HSE06's gap. We have no test on such magnets, and in our tests on four magnetic dioxides of actinides HSE06 missed the measured gap by 0.3 eV on average.", "The remaining notes are on the crystal's structure and ground state.", "A partly filled 5f shell has several states in r²SCAN, and a calculation can end in one that is up to 0.1 eV per atom above the lowest, with another gap and another ranking of the magnetic orders. An order of the 5f electrons can distort a crystal far more here than it really does: in our tests it strained a cubic one by 3.5%.", "r²SCAN puts the filled 5f levels of plutonium too high and the empty ones too low, so the real gap may be much wider than r²SCAN's, as it was by 1.5 to 2 eV in our tests of three dioxides.", "r²SCAN can choose the wrong magnetic order, or give one to a crystal that really has none."], "caution": "Some of these results are doubtful; see the notes after them.", "values": {"refractive_index_at_long_wavelengths": 2.25, "electronic_permittivity": 5.06, "refractive_index_at_589_nm": 2.53, "refractive_index_at_589_nm_by_polarisation": {"nearly perpendicular to the ab plane": 2.38, "along b": 2.49, "at 9° from a": 2.7}, "birefringence_at_long_wavelengths": 0.176, "birefringence_at_589_nm": 0.319, "abbe_number": null, "onset_of_direct_absorption_at_1_per_μm_eV": 2.3, "onset_above_band_gap_eV": 0.01, "onset_of_direct_absorption_at_10_per_μm_eV": 2.6, "direct_absorption_at_589_nm_per_μm": 0, "efficiency_of_an_ideal_solar_cell_0.5_μm_thick_by_direct_absorption_percent": 16.4}, "structure": {"cell": {"a": 11.286, "b": 7.779, "c": 7.68, "beta": 119.72}, "sites": [["K", "4i", 0.4149, 0, 0.7076], ["Cu", "2a", 0, 0, 0], ["Pu", "2c", 0, 0, 0.5], ["Pu", "4e", 0.25, 0.25, 0], ["O", "4i", 0.1465, 0, 0.4739], ["O", "4i", 0.3203, 0, 0.9963], ["O", "8j", 0.0934, 0.2151, 0.7284], ["O", "8j", 0.138, 0.1719, 0.1075]], "relaxed_in": "r²SCAN", "starting_structure": "a calculated one from the Alexandria database"}, "ground_state": {"method": "r²SCAN", "program": "dft", "energy_above_hull_meV_per_atom": 76, "magnetic_order": "antiferromagnetic", "kind_of_order_is_decided_in_this_method": false}, "notes_on_the_results": {"notes": ["Every transition is moved up by 1.28 eV, which makes the least direct gap 2.30 eV, as in HSE06. That is also its band gap, to within 0.02 eV.", "The transition across r²SCAN's least direct gap is weak: its Kane energy 2|p|²/m is 0.41 eV, as a mean over polarisations. That is summed over the 3 transitions within about 0.03 eV of the lowest. The first transition at that point whose mean Kane energy is 1 eV or more lies 2.46 eV higher.", "Some polarisation reaches 1 per μm at 2.30 eV, and at 2.43 eV all of them do, a spread of 0.14 eV. The first polarisation lies at 5° from a and the last nearly perpendicular to the ab plane, 89° apart.", "Up to 9 eV, the mean ε₂, smoothed by 0.1 eV, has peaks of 5.1 at 3.8 eV and 4.3 at 6.3 eV.", "The mean index rises by 0.2636 from 656 to 486 nm, for an Abbe number of 5.8, which doesn't count, since the crystal absorbs at or near those wavelengths.", "Sunlight (AM1.5G) offers 9.1 mA/cm² above the band gap of 2.29 eV, of which a film 500 nm thick on a mirror, with no reflection at its front, absorbs 9.0. With only the radiative loss of a perfect absorber with that gap, a film's efficiency would be 16.4%. That is as uncertain as the absorption near the edge.", "The shift exceeds the gap that it corrects, so the strength of the absorption near the edge is uncertain. Where that absorption is strong, the index is uncertain too, even at long wavelengths. In a magnet one shift for all transitions is crude, and those within an ion's own shell, which colour many such crystals, are missing. With Pu, spin–orbit coupling could lower the edge by anything from almost nothing to about 1.2 eV, and no value from this spectrum is corrected for that. If p, d or f levels of Pu form a band edge, spin–orbit coupling mixes them, which can brighten a weak or forbidden transition, though not one that parity forbids, and can shrink the spread between polarisations. r²SCAN misplaces the f levels of Pu, so the transitions from or to them are unreliable.", "The remaining notes are on the crystal's structure and ground state.", "The crystal's relaxation began in space group R-3m with 18 atoms in the primitive cell, and didn't keep that symmetry.", "The ground state's moments on plutonium are the spins alone, without the orbital moments that spin–orbit coupling brings. The real moments on plutonium, and their order, may be quite different, or they may vanish.", "The magnetic order is undecided, since the runs disagree on how the lowest states rank.", "Against the structure on which the magnetic orders were first compared, the lowest one's relaxation strains the crystal by up to 7.5% and shifts atoms by up to 0.74 Å."]}, "run_times": {"this_property": ["HSE06 single point with band energies, 2 runs (36 atoms, 15 k-points, bands at 6 k-points, spin-polarised): 31 to 74 min each on 32 vCPUs (Intel Xeon).", "PBEsol+U single point, 2 runs (36 atoms, 9 k-points, spin-polarised): 1.9 to 2.9 min each on 4 vCPUs (Intel Xeon).", "PBEsol+U single point (36 atoms, 9 k-points, spin-polarised): 2.2 min on 16 vCPUs (Intel Xeon).", "PBEsol+U search for the lowest filling of the orbitals (36 atoms, 9 k-points, spin-polarised, light settings): 6.0 min on 16 vCPUs (Intel Xeon).", "r²SCAN single point with independent-particle optics, 2 runs (36 atoms, 72 k-points, spin-polarised): 7.4 min (1 k-point for the optics, 120 empty bands) and 27 min (191 empty bands, k·p interpolation between the k-points) on 16 vCPUs.", "Together these used 68 vCPU-hours."]}}